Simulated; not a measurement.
{"formula": "BaGa2Se4", "space_group": "I422", "property": "lattice thermal conductivity", "of": {"temperature_K": 600}, "method": {"name": "the phonons' Boltzmann equation with three-phonon, four-phonon and isotope scattering, and wave-like tunnelling between branches, on forces from r²SCAN+rVV10", "program": "The DFT code, phono3py 4.13 and FourPhonon 1.3, with our own scripts for the force constants", "known_error": "In our test of r²SCAN near 300 K on 44 crystals that are bonded in three dimensions, it lay typically 13% above single crystals' measured values and 50% above polycrystals', and one in ten was off by a factor of 2."}, "notes": ["The crystal is taken as perfectly ordered, and any mixing of its elements on one kind of site, as in a solid solution, would usually lower the conductivity, and greatly if their masses differ widely.", "The conductivity is a mean over directions, for the perfect lattice as it is at 0 K, whether or not that survives to this temperature.", "The force constants were fitted to the forces in 148 randomly displaced supercells, with Born charges found by perturbation theory with r²SCAN.", "The strongest bonds set the cubic forces' share, which says little of a loosely held atom.", "The carriers' medians are weighted by the heat that each mode carries, and that of the free path needn't be the product of the other two. These medians follow whichever modes still carry the heat, so more scattering can raise them.", "The carriers' speed along a direction is only its part that way, and the figures that name no direction are of the mean.", "Branches are counted from the lowest at each wavevector.", "The phonons' mesh has 1,782 wavevectors, and a listed mode's share of the heat is that of all its equivalent wavevectors together. The modes nearest Γ also stand for the longer waves that the mesh misses, so their shares, and those of the lowest frequencies, depend on the mesh. The four-phonon rates are sampled at random, so the lifetime and share of a mode that is scattered mostly that way can be far off.", "Tunnelling between branches is in the conductivity, and is left out of the shares of the heat and of the medians.", "Wavevectors q are in the reciprocal axes of the conventional cell.", "The remaining notes are on the crystal's structure and ground state.", "The gap in r²SCAN+rVV10 is typically 20 to 30% too narrow, by our tests."], "values": {"conductivity_W_per_m_K": 1.4, "conductivity_by_axis_W_per_m_K": {"a": 0.76, "b": 0.76, "c": 2.5}, "isotopically_pure_conductivity_W_per_m_K": 1.4, "conductivity_in_100_nm_grains_W_per_m_K": 1.1, "conductivity_by_axis_within_one_100_nm_grain_W_per_m_K": {"a": 0.62, "b": 0.62, "c": 2.2}, "frequency_below_which_heat_is_carried_in_100_nm_grains_cm-1": {"50%": 52, "90%": 145}, "percent_of_heat_by_the_lowest_three_branches_in_100_nm_grains": 49, "lattice_thermal_diffusivity_mm2_per_s": 0.94, "isochoric_heat_capacity_MJ_per_m3_K": 1.44, "heat_carriers": {"median_free_path_nm": 9.4, "median_speed_km_per_s": 1.8, "median_lifetime_ps": 5.6, "percent_of_heat_capacity_that_carries_half_the_heat": 2.6}, "heat_carriers_along_the_best_direction": {"median_speed_km_per_s": 1.7, "median_lifetime_ps": 4.7, "percent_of_heat_capacity_that_carries_half_the_heat": 2.4}, "heat_carriers_along_the_worst_direction": {"median_speed_km_per_s": 1.2, "median_lifetime_ps": 7.3, "percent_of_heat_capacity_that_carries_half_the_heat": 0.58}, "frequency_below_which_heat_is_carried_cm-1": {"50%": 47, "90%": 133}, "percent_of_heat_by_frequency_cm-1": {"0 to 25": 25, "25 to 50": 30, "50 to 75": 20, "75 to 100": 11, "100 to 125": 3, "125 to 150": 3, "150 to 175": 0, "175 to 200": 1, "200 to 225": 1, "225 to 250": 4, "over 250": 2}, "percent_of_heat_by_branch": {"1": 16, "2": 21, "3": 18, "4": 16, "5": 8, "6": 2, "7 to 21": 20}, "modes_that_carry_the_most_heat": [{"branch": 3, "at": "q = (0, 0, 1/11)", "equivalent_wavevectors": 2, "frequency_cm-1": 20, "speed_km_per_s": 4.0, "lifetime_ps": 45, "percent_of_heat": 2.6}, {"branch": 3, "at": "q = (1/9, 0, 1/11)", "equivalent_wavevectors": 8, "frequency_cm-1": 25, "speed_km_per_s": 3.7, "lifetime_ps": 16, "percent_of_heat": 2.5}, {"branch": 3, "at": "q = (1/9, 0, 0)", "equivalent_wavevectors": 4, "frequency_cm-1": 15, "speed_km_per_s": 3.2, "lifetime_ps": 33, "percent_of_heat": 2.3}, {"branch": 2, "at": "q = (1/9, 0, 1/11)", "equivalent_wavevectors": 8, "frequency_cm-1": 14, "speed_km_per_s": 2.0, "lifetime_ps": 43, "percent_of_heat": 2.2}, {"branch": 2, "at": "q = (1/9, 1/9, 1/11)", "equivalent_wavevectors": 8, "frequency_cm-1": 17, "speed_km_per_s": 2.0, "lifetime_ps": 34, "percent_of_heat": 1.5}, {"branch": 3, "at": "q = (1/9, 1/9, 1/11)", "equivalent_wavevectors": 8, "frequency_cm-1": 28, "speed_km_per_s": 3.4, "lifetime_ps": 11, "percent_of_heat": 1.3}, {"branch": 1, "at": "q = (1/9, 0, 0)", "equivalent_wavevectors": 4, "frequency_cm-1": 8, "speed_km_per_s": 1.8, "lifetime_ps": 61, "percent_of_heat": 1.3}, {"branch": 2, "at": "q = (1/9, 0, 0)", "equivalent_wavevectors": 4, "frequency_cm-1": 9, "speed_km_per_s": 2.0, "lifetime_ps": 46, "percent_of_heat": 1.2}], "heat_capacity_weighted_anharmonic_linewidth_percent_of_frequency": 3.6, "cubic_forces_at_classical_thermal_displacements_percent_of_harmonic": 27, "four_phonon_percent_of_heat_carrying_phonons_scattering": 16, "tunnelling_percent_of_conductivity": 9}, "structure": {"cell": {"a": 7.995, "c": 6.242}, "sites": [["Ba", "2a", 0, 0, 0], ["Ga", "4c", 0, 0.5, 0], ["Se", "8j", 0.1636, 0.6636, 0.25]], "relaxed_in": "r²SCAN+rVV10", "starting_structure": "a calculated one from the Open Quantum Materials Database"}, "ground_state": {"method": "r²SCAN+rVV10", "program": "dft", "energy_above_hull_meV_per_atom": 8, "magnetic_order": "none"}, "notes_on_the_results": {"notes": ["The conductivity would be 20% higher without four-phonon scattering, and unchanged in the relaxation-time approximation.", "Our own correction for the longest sound waves, which phono3py's mesh samples poorly, gives 7% of the conductivity.", "The grains' walls are taken to scatter every phonon. The conductivity in grains includes 0.12 W/(m K) of tunnelling, which was calculated again with the walls' scattering added to the modes' widths. The values by axis within one grain include tunnelling.", "Tunnelling isn't calculated again for the mean values without four-phonon scattering and with one isotope of each element, but is held at 0.12 W/(m K).", "By the fitted force constants, the lowest optical mode at Γ is 33 cm⁻¹, with 50% of its kinetic energy on Ba and 45% on Se; and the lowest mode of the waves that double the cell, at q = (1/2, 1/2, 0), is 36 cm⁻¹, moving the atoms mostly along c, with 72% of its kinetic energy on Se and 28% on Ga. Under 40 cm⁻¹ the fit can be off by tens of cm⁻¹, and can hide a weak instability. A mode can be low because its atoms are heavy, so these shares needn't show which atom is held most loosely.", "A separate calculation of its harmonic spectrum, by frozen waves, found no imaginary mode at its own wavevectors.", "The remaining notes are on the crystal's structure and ground state.", "The crystal lies 8 meV per atom above another structure of this formula, one from the Materials Project in space group Cccm."]}, "run_times": {"this_property": ["Drawing of randomly displaced supercells: 1 s on 4 vCPUs (AMD EPYC).", "r²SCAN+rVV10 single point, 114 runs: from 7 s (28 atoms, 9 k-points) to 20 s (35 atoms, 3×3×3 k-mesh) on 16 vCPUs (AMD EPYC), summing to 17 min.", "r²SCAN+rVV10 single point, 38 runs: from 13 s to 19 s (both of those: 21 atoms, 12 k-points) on 4 vCPUs (AMD EPYC), summing to 10 min.", "r²SCAN DFPT permittivity and Born charges with their ground state (7 atoms, 96 k-points, further k-points of its own for the field's response): 26 s on 4 vCPUs (AMD EPYC).", "phono3py and FourPhonon, phonon Boltzmann transport with three-phonon scattering and randomly sampled four-phonon processes, after a fit of force constants to given forces (7 atoms, 1,782 three-phonon q-points): 2.9 min on 16 vCPUs (AMD EPYC).", "Together these used 6.0 vCPU-hours."]}}